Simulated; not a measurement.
{"material": "amorphous In₅₅Ga₁₇Zn₁₇Si₁₁ oxide", "family": "amorphous oxide semiconductors", "design": {"base": "In", "second": "Ga", "second_percent": 17, "third": "Zn", "third_percent": 17, "fourth": "Si", "fourth_percent": 11}, "nominal_atomic_percent": {"Ga": 6.88, "In": 22.27, "O": 59.51, "Si": 4.45, "Zn": 6.88}, "method": "The learned potential PET-MAD-S 1.6 cooled 6 melts of about 102 atoms (starting temperature 3100 to 3400 K) at 68 to 76 K/ps, with its pressure corrected to DFT's, to 45% of their starting temperature, and then to 300 K in a few ps. r²SCAN+rVV10 then relaxed each glass's atoms and volume at 0 K. Springs kept the hot anions from pairing. So fast a quench leaves more disorder than a real glass has, and the composition may really crystallise or unmix. VASP then calculated the cells in r²SCAN+rVV10 at one k-point, without spin. A cell counts as relaxed if no force is over 0.15 eV/Å. A learned potential proposes how the ions follow a strain or a field, and directions in which it slides are pinned. That can leave one cell's modulus a fifth too high. The moduli are Voigt's averages, an upper bound. Neighbours are counted within 1.32 times the cation's usual distance to its three nearest anions, and their means are over the cations. The mean bond length averages each kind of bond's median. The formation energy is from the elements' crystals and molecules, whose runs had their own cutoff and k-meshes, with no correction. The electrons' responses are plain r²SCAN's. ε∞ is from our DFT code, by perturbation theory on a 3×3×3 mesh, with the cells as VASP had relaxed them. The ions' part of κ is VASP's, with Born charges from a finite field at one k-point. The spectrum is VASP's, of independent electrons on a 3×3×3 mesh, with the empty bands raised by HSE06's shift. Tauc's line is fitted where α is 30,000 to 200,000 per cm, and no gap is given where it ends well below the cells' lowest transitions. The index is at 633 nm, from our DFT code's ε∞, with that spectrum's dispersion.", "check_against_measurements": {"summary": "Against measurements on dense films and bulk glasses of oxides and oxynitrides, this method's mean error, and its root-mean-square error in a change, were: density 1% low and 5% (45 cases); Young's modulus 18% low and 21% (29 cases); index 1% high and 3% (34 cases); dielectric constant κ 3% low and 37% (76 cases); Tauc gap 13% low and 23% (31 cases, and 1 with no value). Over amorphous materials of all sorts, they were 1% high and 2% for 50 bond lengths, and 1% high and 13% for 53 coordination numbers. No formation energy or thermal conductivity was compared. Those cases had ε∞ from VASP's finite field at one k-point, so the index and κ with our DFT code's ε∞ haven't been compared with measurements.", "properties": {"density": {"bar": "met", "least_change_taken_as_resolved": "12%"}, "Young's modulus": {"bar": "missed, with an error in a change of 21% (23% among films), against a bar of 11% and 64% for predicting no change", "least_change_taken_as_resolved": "26%"}, "refractive index": {"bar": "missed, with an error in a change of 4.1% among films, against a bar of 3.5% and 19% for predicting no change", "least_change_taken_as_resolved": "7%"}, "dielectric constant κ": {"bar": "missed, with an error in a change of 37% (45% among films), against a bar of 15% and 90% for predicting no change", "least_change_taken_as_resolved": "57%"}, "mean bond length": {"bar": "missed, with an error in a change of 2.7% among films, against a bar of 2% and 22% for predicting no change", "least_change_taken_as_resolved": "4%"}, "mean coordination number": {"bar": "missed, with an error in a change of 13% (15% among films), against a bar of 10% and 69% for predicting no change", "least_change_taken_as_resolved": "17%"}}}, "density_g_per_cm3": {"mean": 5.989, "standard_error": 0.046, "cells": 6}, "youngs_modulus_gpa": {"mean": 103.502, "standard_error": 2.252, "cells": 6}, "refractive_index": {"mean": 2.038, "standard_error": 0.006, "cells": 4}, "static_dielectric_constant": {"mean": 13.792, "standard_error": 0.343, "cells": 4}, "mean_coordination": {"mean": 4.992, "standard_error": 0.021, "cells": 6}, "mean_bond_length_angstrom": {"mean": 2.048, "standard_error": 0.003, "cells": 6}, "formation_energy_ev_per_atom": {"mean": -1.95, "standard_error": 0.009, "cells": 6}, "reuss_lower_bound_on_youngs_modulus_gpa": 96.99, "neighbours": {"Ga": {"O": {"number": 4.405, "median_distance_angstrom": 1.884}}, "In": {"O": {"number": 5.588, "median_distance_angstrom": 2.157}}, "O": {"Ga": {"number": 0.51, "median_distance_angstrom": 1.884}, "In": {"number": 2.094, "median_distance_angstrom": 2.157}, "Si": {"number": 0.3, "median_distance_angstrom": 1.642}, "Zn": {"number": 0.493, "median_distance_angstrom": 1.997}}, "Si": {"O": {"number": 4.037, "median_distance_angstrom": 1.642}}, "Zn": {"O": {"number": 4.262, "median_distance_angstrom": 1.997}}}, "notes_on_the_results": {"remarks": ["HSE06's highest filled and lowest empty levels at Γ, which may be a defect's, lie 2.83, 2.28, 2.48, 2.52 eV apart in the cells. It puts the six levels on each side of the gap 1.16 eV further apart, on average, than r²SCAN does.", "No Tauc gap is given, since the fitted line ends below the cells' lowest transitions.", "The cells' own indices are 2.054, 2.029, 2.029, 2.039, and those cells' mean density is 5.948 g/cm³."]}, "run_times": ["r²SCAN response to a field in our DFT code, 4 runs (101 to 104 atoms): 29 to 35 s each on one H100."]}